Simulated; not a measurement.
{"formula": "AgAlS2", "space_group": "Pna2_1", "property": "electronic permittivity and Born charges", "method": {"name": "HSE06 perturbation theory, with the ions held, on the structure from r²SCAN", "program": "dft", "known_error": "In our tests of HSE06 on 19 crystals without moments, the electronic permittivity was typically 2% from the measured one, and at worst 35% too low."}, "notes": ["The indices and the reflectance, at normal incidence, hold well below the gap and above the vibrations, and the polarisability is by Clausius and Mossotti's relation. A single permittivity is a mean over directions, and the single index and the reflectance follow from the mean electronic permittivity. The principal indices are listed lowest first, and the birefringence is their spread.", "Tensors have x along a and y in the plane of a and b, and a Born tensor is that of the atom at its site's listed position, with a row for each direction of the field. An element's sites are numbered in the structure's order.", "The structure's stability wasn't tested in HSE06.", "The remaining notes are on the crystal's structure and ground state.", "r²SCAN puts Cu's and Ag's filled d levels too high, so such a compound's gap is typically 0.6 to 1.1 eV too narrow, and can close."], "values": {"electronic_permittivity": 4.99, "refractive_index": 2.23, "principal_refractive_indices": [2.206, 2.239, 2.254], "birefringence": 0.048, "reflectance_below_the_gap": 0.145, "electronic_polarisability_Å3_per_formula_unit": 11.6, "electronic_permittivity_tensor": [[4.87, 0, 0], [0, 5.01, 0], [0, 0, 5.08]], "born_charges_e": [{"site": "Ag", "mean": 1.03, "tensor": [[0.96, 0.03, 0.04], [0.07, 1.07, 0.01], [0.02, -0.03, 1.07]]}, {"site": "Al", "mean": 2.66, "tensor": [[2.64, -0.06, 0], [0.04, 2.6, 0.02], [0, -0.04, 2.73]]}, {"site": "S1", "mean": -1.86, "tensor": [[-1.37, -0.23, -0.13], [-0.29, -1.85, -0.42], [-0.15, -0.42, -2.36]]}, {"site": "S2", "mean": -1.83, "tensor": [[-2.23, 0.39, 0.1], [0.42, -1.82, 0.18], [0.1, 0.16, -1.44]]}]}, "measured": ["Measured on AgAlS2 (chalcopyrite, I-42d): refractive index 2.3."], "structure": {"cell": {"a": 6.596, "b": 8.007, "c": 6.456}, "sites": [["Ag", "4a", 0.0853, 0.1262, 0], ["Al", "4a", 0.0702, 0.6255, 0.008], ["S", "4a", 0.0564, 0.6054, 0.6584], ["S", "4a", 0.1012, 0.1437, 0.6075]], "relaxed_in": "r²SCAN", "starting_structure": "a guess, made by putting other elements into another crystal's structure, and relaxing or resizing it with learned potentials"}, "ground_state": {"method": "r²SCAN", "program": "dft", "energy_above_hull_meV_per_atom": 0, "magnetic_order": "none"}, "run_times": {"this_property": ["HSE06 single point (16 atoms, 3×3×3 k-mesh): 26 s on 16 vCPUs (AMD EPYC).", "HSE06 DFPT permittivity and Born charges with their ground state (16 atoms, 3×3×3 k-mesh, further k-points of its own for the field's response): 73 s on 32 vCPUs (AMD EPYC).", "Together these used 46 vCPU-minutes."]}}